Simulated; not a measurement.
{"formula": "Ca3Ga2O6", "space_group": "I4/mmm", "property": "lattice thermal conductivity", "of": {"temperature_K": 300}, "method": {"name": "harmonic phonons by finite displacements in r²SCAN", "program": "Our DFT code for the forces and phonopy 4.13 for the interpolation, with our own scripts for the force constants and sums", "known_error": "In our tests of r²SCAN, 11 of 136 crystals with a measured structure had an imaginary mode, and in 7 crystals whose lowest mode was at 20i to 73i cm⁻¹, VASP's lay within 9 cm⁻¹ of it."}, "notes": ["Wavevectors q are in the reciprocal axes of the conventional cell.", "The remaining notes are on the crystal's structure and ground state.", "The gap in r²SCAN is typically 20 to 30% too narrow, by our tests."], "structure": {"cell": {"a": 3.766, "c": 18.958}, "sites": [["Ca", "2a", 0, 0, 0], ["Ca", "4e", 0, 0, 0.1821], ["Ga", "4e", 0, 0, 0.3977], ["O", "4e", 0, 0, 0.2999], ["O", "8g", 0, 0.5, 0.0818]], "relaxed_in": "r²SCAN", "starting_structure": "a calculated one from the Open Quantum Materials Database"}, "values": {"conductivity_W_per_m_K": null}, "ground_state": {"method": "r²SCAN", "program": "our DFT code", "energy_above_hull_meV_per_atom": 68, "magnetic_order": "none"}, "notes_on_the_results": {"notes": ["No conductivity was calculated, since the Boltzmann equation needs every phonon to be real.", "There are imaginary modes at 2 of the 4 wavevectors that were calculated. The lowest calculated mode is 81i cm⁻¹ at q = (1/2, 1/2, 0). It has 83% of its kinetic energy on O and 16% on Ca. O moves furthest. So the crystal would distort at 0 K, unless zero-point motion prevents it. Heat can make such a structure stable, which harmonic phonons can't show."]}, "run_times": {"this_property": ["Our DFT code, r²SCAN single point, 11 runs (11 atoms, 200 k-points): 10 to 28 s each on 4 vCPUs (AMD EPYC), summing to 4.0 min.", "Our DFT code, r²SCAN single point, 23 runs (22 atoms, 100 k-points): 13 to 24 s each on 16 vCPUs (AMD EPYC), summing to 6.5 min.", "Our DFT code, r²SCAN DFPT permittivity and Born charges with their ground state (11 atoms, 72 k-points, further k-points of its own for the field's response): 20 s on 4 vCPUs (AMD EPYC).", "phonopy, phonon spectrum and thermal properties from given force constants (11 atoms): 3 s on 4 vCPUs (AMD EPYC).", "phonopy, phonon density of states from given force constants (11 atoms): 2 s on 4 vCPUs (AMD EPYC).", "Together these used 2.0 vCPU-hours."]}}